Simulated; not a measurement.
{"formula": "Sr6SnO8", "space_group": "Fm-3m", "property": "point defect", "of": {"defect": "interstitial Sn"}, "method": {"name": "HSE06 supercell at one k-point, with the atoms held where r²SCAN left them after a search in PBEsol, and corrected for its size", "program": "VASP 6.6.1, with our DFT code for the band gap and the permittivities, and pydefect 0.10.1 for the correction"}, "notes": ["VASP then ran HSE06 on four of the defect's structures and on the perfect cell, with the atoms held. Those are the states that were stable in r²SCAN or might become so, and the hybrid hasn't tested any other charge. The valence-band top is the perfect cell's highest level, moved by r²SCAN's step from its k-point to the true top, and the gap of 4.0 eV is HSE06's by our DFT code. These values leave out spin–orbit coupling, which hardly changes the ground state's gap.", "Each charge's spin was chosen at a k-point that splits degenerate levels, and in PBEsol unless another came close there, so a higher one may be the true one. Only its likeliest places were calculated, so a lower one may have been missed. Only the nearest neighbours are listed, so longer bonds may be left out.", "The remaining notes are on the crystal's structure and ground state.", "The gap in r²SCAN is typically 20 to 30% too narrow, by our tests."], "caution": "Some of these results are doubtful; see the notes after them.", "values": {"host_band_gap_eV": 3.97, "stable_charges": [4, 3, 2, 0], "further_charges_may_be_stable": true, "transition_levels": [{"charges": "+4/+3", "above_valence_band_eV": 1.55, "below_conduction_band_eV": 2.42}, {"charges": "+3/+2", "above_valence_band_eV": 1.61, "below_conduction_band_eV": 2.36}, {"charges": "+2/0", "above_valence_band_eV": 3.56, "below_conduction_band_eV": 0.41}]}, "structure": {"cell": {"a": 10.135}, "sites": [["Sr", "24d", 0, 0.25, 0.25], ["Sn", "4a", 0, 0, 0], ["O", "8c", 0.25, 0.25, 0.25], ["O", "24e", 0.2105, 0, 0]], "relaxed_in": "r²SCAN", "starting_structure": "a calculated one, made by putting other elements into a structure from the Materials Project or the Crystallography Open Database and relaxing it with the learned potential PET-OMat"}, "ground_state": {"method": "r²SCAN", "program": "our DFT code", "energy_above_hull_meV_per_atom": 31, "magnetic_order": "none"}, "notes_on_the_results": {"notes": ["Charges from +4 to 0 were calculated, in a supercell of 60 atoms whose images lie 10.1 Å apart. There, at one mean-value k-point, away from Γ, VASP relaxed 20 defect structures with PBEsol, and then, with r²SCAN, the best at each charge that the defect held. A relaxation stops, often at its first step in the second functional, once it is predicted to gain under 4 meV more in the first or 8 meV in the second, and that gain is counted. One that runs out of steps may have up to 50 meV left. The size correction (after Kumagai and Oba) uses a static permittivity of 12.1.", "As the Fermi level rises through the gap, the defect's charge goes from +4 to +3, then +2, then 0. (+4/+3) lies 1.55 eV above the valence-band top and 2.42 eV below the conduction-band bottom. (+3/+2) lies 1.61 eV above the valence-band top and 2.36 eV below the conduction-band bottom. (+2/0) lies 3.56 eV above the valence-band top and 0.41 eV below the conduction-band bottom. It takes more than one electron at once (negative U), and there the charge +1 lies 0.26 eV higher by a hydrogen-like estimate. No negative state was found to be stable in the gap.", "Counting from the valence-band top, the study from r²SCAN's energies, in the same gap, has (+4/+3) at 1.61 eV; (+3/+2) at 1.66 eV; (+2/0) at 3.51 eV.", "At a charge of +2, it has 3 O at 2.15 Å. At a charge of +3, with one unpaired electron and 41% of the atoms' spin on one Sn, it has 3 O at 2.05 Å, and 3 O atoms have moved 0.8 Å towards it. At a charge of 0, it has 3 O at 2.00 to 2.18 Å, and one O atom has moved 1.0 Å towards it. At a charge of +4, it has 5 O at 2.03 to 2.30 Å, and 3 O atoms have moved 0.8 to 0.9 Å towards it.", "No run was made at a negative charge, since the search stops where PBEsol shows no level of the defect's own for more electrons, so such a state isn't ruled out.", "The charge +3 is stable by only 0.03 eV, which is within this method's error, so it may not be stable at all. HSE06 often makes so wide a gap too narrow, by a few tenths of an eV or, in the widest, by over 2 eV, so levels may lie further from one edge or both than is given, and one just inside the true gap may be missed."], "on_the_method": {"known_error": "This sort of defect wasn't checked systematically, but donors' levels deeper than 0.1 eV were 0.3 eV from measured ones on average, and anion vacancies' 0.5 eV."}}, "run_times": {"this_property": ["Our DFT code, r²SCAN single point (15 atoms, 4×4×4 k-mesh): 11 s on 4 vCPUs (Intel Xeon 6975P-C).", "Our DFT code, HSE06 single point (15 atoms, 4×4×4 k-mesh): 19 s on 16 vCPUs (Intel Xeon 6975P-C).", "Our DFT code, r²SCAN single point with band energies (15 atoms, 4×4×4 k-mesh, bands at 4 k-points): 7 s on 4 vCPUs (Intel Xeon Platinum 8488C).", "Our DFT code, r²SCAN DFPT Γ-point phonons, permittivity and Born charges with their ground state (15 atoms, 4×4×4 k-mesh, further k-points of its own for the field's response): 35 s on 16 vCPUs (AMD EPYC).", "pydefect, finite-size charge corrections, 20 runs: 2 to 4 s each on 4 vCPUs, summing to 57 s.", "Its runs, timed or not, include those on the perfect crystal, and the semilocal search for the defect's structures."]}}